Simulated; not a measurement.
{"material": "amorphous SiO₂/largely crystalline HfO₂ with an oxide layer of 75% Sr and 25% Li", "family": "dipole layers between amorphous silica and largely crystalline hafnia", "design": {"dopant": "Sr", "codopant": "Li", "share": 25}, "added_cations_1e14_per_cm2": {"Li": 1.81, "Sr": 5.44}, "method": "Learned potentials made this structure. NEP89 quenched the two films, and PET-MAD relaxed them, and then, with every mass set to 25 u, melted the middle of the stack at 5000 K, held it at 3200 K for 4.5 ps, cooled it to 1400 K in 9 ps and then to 100 K, and relaxed it. r²SCAN at 500 eV (PAW, Γ point, dipole correction) then relaxed it for up to 12 steps, towards 0.12 eV/Å. Atoms tagged 0 stayed where the potentials put them, and those tagged 2 moved as one body. The undoped stacks' and crystalline oxides' values were calculated beforehand in the DFT code, with the same PAW files. A threshold shift is the vacuum step of a blank, which is the same stack with a layer of HfO₂, less this stack's.", "check_against_measurements": "This method missed its check: for six elements, differences between mean shifts were 0.32 V off, where 0.25 was allowed and predicting no change gives 0.44. That supports a large change's direction, and not its size. The other quantities are unchecked. No measured shift was compared for Li. Measured with Sr alone, in other stacks: the most negative of five caps of unknown dose (Kirsch et al., Applied Physics Letters, 2008), whose shifts were 0.25 to 0.6 V in size (Sivasubramani et al., VLSI Symposium 2007).", "limits": "There is no silicon channel, gate metal or fixed charge, and the layer was put at the interface by hand. The potentials have no explicit long-range electrostatics. PET-MAD's energies favour large dipoles more than r²SCAN's do, so it probably exaggerates differences between layers. The slab's free faces can set its gap. The melt's height is fixed by an assumed volume for each oxide, which the added thickness mostly repeats.", "note": "This is one small glass. Its step scatters from glass to glass by 0.6 to 1.2 V, depending on the layer, so only the mean of many is a prediction. A state's shares are as the DFT code divides it among the atoms, and another division would give other shares.", "zero_of_the_shifts": "The blank only adds HfO₂ to HfO₂, which should shift nothing, yet its vacuum step lies 0.26 ± 0.05 V from that of the stack with no layer, for an unknown cause. So the zero of these shifts is unsure by about that much, and those from the blank were mostly more negative than the measured ones.", "threshold_shift_of_all_cells_V": {"mean": -1.219, "standard_error": 0.075, "cells": 128, "mean_from_the_stack_with_no_layer": -0.954}, "r2SCAN": {"vacuum_step_hafnia_less_silica_eV": -1.396, "slab_gap_eV": 3.758, "highest_filled_state_shares": {"O": 0.93, "Si": 0.03, "Hf": 0.0, "Li": 0.03, "Sr": 0.02}, "lowest_empty_state_shares": {"O": 0.41, "Si": 0.0, "Hf": 0.58, "Li": 0.0, "Sr": 0.01}, "threshold_shift_V": 0.306, "largest_force_left_eV_per_angstrom": 0.112, "dopants": {"Li": {"effective_coordination_number": 2.19, "oxygen_bond_angstrom": 1.9, "share_of_its_oxygens_on_Si": 1.0, "share_of_its_oxygens_on_Hf": 0.0}, "Sr": {"effective_coordination_number": 5.17, "oxygen_bond_angstrom": 2.505, "share_of_its_oxygens_on_Si": 0.52, "share_of_its_oxygens_on_Hf": 0.63}}, "Si_O_Si_bridges": 42, "oxygens_on_one_Si": 12, "O_O_bonds": 0}, "structure_from_the_learned_potentials": {"cell_angstrom": [10.5, 10.5, 29.0], "elements": "O O O Si O O Si Si O O O O O O Si O O Si Si O O O Si O O Si Si Si Si O O O Si Si O O O O O O O O O Si O Si O O O O O O Si Si Si O Si O Si O Si O O Si O Si Si O O O O O O O Hf Hf O O O Hf O O O Hf O Hf Hf O O O O Hf O Hf O O Hf O Hf O Hf O O Hf O Hf O O O O O O Hf O O O O Hf Hf Hf O O O O O Hf O Hf O O O Hf Hf Hf O O Hf O Hf O O O O O Li O O Sr O Sr O O O Sr Sr Sr Li O Sr", "tags": "010101000100110001111001111100000010100001110011001100111000000011110011212111122111122221111111211112222122122221112211222111121211211221221121111111111111111", "positions_angstrom": [[1.491, 1.993, 8.946], [2.406, 4.45, 10.288], [9.067, 2.102, 5.44], [5.191, 10.426, 13.129], [9.126, 8.83, 7.598], [4.526, 5.844, 11.436], [10.117, 4.784, 8.322], [3.852, 3.66, 6.609], [1.049, 8.034, 7.665], [2.673, 7.271, 10.201], [8.272, 7.332, 5.597], [5.706, 0.946, 8.167], [7.199, 1.964, 10.061], [0.32, 10.164, 9.122], [5.2, 6.271, 7.224], [8.322, 10.027, 5.403], [3.523, 3.583, 8.169], [0.597, 1.025, 9.923], [2.462, 5.438, 15.942], [0.005, 3.948, 12.495], [7.397, 7.697, 10.975], [2.605, 4.09, 5.697], [10.39, 8.672, 8.6], [1.492, 0.768, 11.284], [9.293, 6.26, 11.924], [8.32, 2.326, 11.164], [6.49, 9.047, 10.718], [9.655, 4.761, 11.437], [1.323, 4.971, 6.071], [8.034, 4.657, 5.794], [4.728, 7.453, 6.218], [4.507, 6.543, 8.671], [7.152, 0.854, 8.918], [3.943, 8.838, 6.514], [5.604, 1.323, 13.83], [4.949, 4.838, 6.519], [10.208, 4.808, 9.9], [9.481, 3.463, 7.618], [6.614, 1.457, 5.721], [8.233, 0.871, 7.699], [0.058, 4.29, 5.332], [5.008, 8.594, 10.267], [2.586, 2.358, 13.073], [3.884, 7.883, 9.335], [1.112, 4.947, 7.699], [1.286, 8.006, 6.052], [9.746, 1.737, 10.535], [3.562, 2.168, 10.511], [4.82, 10.1, 6.087], [6.773, 6.34, 7.485], [8.221, 3.96, 11.226], [9.92, 7.868, 9.924], [9.26, 3.594, 6.001], [5.319, 1.043, 6.577], [2.705, 3.082, 9.455], [5.088, 9.156, 14.092], [2.937, 1.416, 11.815], [9.29, 6.03, 7.682], [9.034, 8.709, 5.973], [0.013, 8.662, 5.324], [8.076, 6.075, 6.601], [2.578, 8.879, 5.663], [1.52, 6.485, 5.574], [8.101, 0.973, 6.076], [6.379, 9.945, 12.059], [2.949, 5.826, 11.058], [9.082, 7.772, 11.329], [2.123, 5.963, 12.417], [3.565, 8.89, 8.093], [4.25, 2.17, 6.181], [3.835, 0.146, 12.245], [7.27, 9.894, 9.599], [6.878, 5.283, 22.97], [0.153, 2.058, 17.933], [4.166, 5.52, 23.07], [4.464, 8.84, 19.344], [5.428, 5.22, 17.578], [2.648, 0.651, 19.697], [5.155, 3.468, 19.475], [4.282, 1.617, 23.109], [8.19, 0.168, 23.112], [0.123, 8.418, 17.671], [7.595, 3.991, 19.872], [9.477, 8.629, 19.319], [7.861, 1.945, 17.992], [6.947, 7.21, 22.283], [1.384, 3.476, 21.5], [5.244, 7.233, 23.503], [10.464, 3.4, 23.089], [8.066, 4.982, 17.551], [2.817, 5.312, 17.598], [1.446, 3.506, 17.812], [8.1, 7.202, 18.757], [7.528, 1.984, 14.661], [8.161, 1.303, 20.81], [2.507, 6.384, 20.001], [9.54, 8.99, 22.905], [2.89, 8.484, 18.179], [4.129, 5.33, 19.26], [2.867, 2.114, 17.323], [9.348, 1.269, 19.199], [8.006, 7.968, 23.676], [8.293, 6.093, 21.139], [9.156, 5.02, 22.663], [5.673, 1.866, 21.676], [4.021, 1.837, 18.977], [2.696, 2.026, 22.027], [4.876, 5.307, 21.255], [0.137, 10.235, 19.745], [2.312, 4.932, 22.507], [2.96, 10.409, 23.269], [8.465, 8.924, 21.194], [6.368, 3.788, 21.521], [7.492, 6.945, 15.675], [3.264, 9.146, 20.996], [2.474, 3.547, 19.636], [10.239, 6.68, 23.149], [4.155, 8.847, 22.739], [6.649, 6.864, 17.398], [6.676, 0.207, 17.51], [4.613, 3.567, 23.584], [5.474, 10.428, 23.229], [8.001, 3.207, 22.568], [8.312, 10.093, 18.536], [0.09, 7.052, 19.89], [9.026, 5.444, 19.334], [6.614, 3.383, 15.697], [9.367, 1.712, 22.446], [1.571, 6.769, 16.013], [0.188, 0.262, 23.057], [5.206, 7.017, 19.273], [6.654, 3.55, 17.802], [6.81, 0.027, 21.603], [1.45, 6.999, 18.195], [1.516, 4.091, 15.802], [2.859, 7.26, 22.965], [1.669, 0.13, 21.536], [5.851, 8.834, 17.527], [1.276, 6.737, 21.758], [5.78, 8.681, 21.336], [0.194, 1.903, 20.889], [10.417, 4.833, 21.0], [0.818, 8.706, 21.872], [5.457, 0.197, 19.457], [6.213, 5.881, 10.804], [8.183, 1.751, 12.654], [9.312, 2.638, 15.026], [9.465, 5.014, 15.549], [0.189, 5.136, 18.106], [1.518, 10.42, 17.614], [7.488, 0.251, 15.667], [5.35, 1.76, 17.363], [3.742, 5.302, 15.031], [7.622, 8.768, 14.209], [4.147, 2.837, 15.155], [0.132, 1.703, 13.31], [1.796, 4.209, 12.815], [9.285, 8.872, 12.434], [3.892, 7.122, 13.529]]}, "structure_after_r2SCAN": {"cell_angstrom": [10.5, 10.5, 29.0], "elements": "O O O Si O O Si Si O O O O O O Si O O Si Si O O O Si O O Si Si Si Si O O O Si Si O O O O O O O O O Si O Si O O O O O O Si Si Si O Si O Si O Si O O Si O Si Si O O O O O O O Hf Hf O O O Hf O O O Hf O Hf Hf O O O O Hf O Hf O O Hf O Hf O Hf O O Hf O Hf O O O O O O Hf O O O O Hf Hf Hf O O O O O Hf O Hf O O O Hf Hf Hf O O Hf O Hf O O O O O Li O O Sr O Sr O O O Sr Sr Sr Li O Sr", "tags": "010101000100110001111001111100000010100001110011001100111000000011110011212111122111122221111111211112222122122221112211222111121211211221221121111111111111111", "positions_angstrom": [[1.491, 1.993, 8.946], [2.42, 4.41, 10.302], [9.067, 2.102, 5.44], [5.143, 10.178, 13.045], [9.126, 8.83, 7.598], [4.422, 5.888, 11.496], [10.117, 4.784, 8.322], [3.852, 3.66, 6.609], [1.049, 8.034, 7.665], [2.627, 7.265, 10.143], [8.272, 7.332, 5.597], [5.706, 0.946, 8.167], [7.206, 1.973, 10.045], [0.316, 10.161, 9.088], [5.2, 6.271, 7.224], [8.322, 10.027, 5.403], [3.523, 3.583, 8.169], [0.605, 1.007, 9.895], [2.377, 4.864, 15.769], [0.032, 3.899, 12.537], [7.426, 7.604, 10.864], [2.605, 4.09, 5.697], [10.39, 8.672, 8.6], [1.506, 0.696, 11.228], [9.29, 6.202, 11.919], [8.346, 2.265, 11.154], [6.524, 8.962, 10.659], [9.686, 4.706, 11.457], [1.323, 4.971, 6.071], [8.034, 4.657, 5.794], [4.728, 7.453, 6.218], [4.507, 6.543, 8.671], [7.152, 0.854, 8.918], [3.943, 8.838, 6.514], [5.593, 1.046, 13.751], [4.949, 4.838, 6.519], [10.207, 4.769, 9.905], [9.481, 3.463, 7.618], [6.614, 1.457, 5.721], [8.233, 0.871, 7.699], [0.058, 4.29, 5.332], [5.036, 8.551, 10.213], [2.648, 2.214, 13.008], [3.866, 7.876, 9.322], [1.112, 4.947, 7.699], [1.286, 8.006, 6.052], [9.766, 1.717, 10.501], [3.591, 2.1, 10.456], [4.82, 10.1, 6.087], [6.773, 6.34, 7.485], [8.264, 3.886, 11.282], [9.958, 7.833, 9.91], [9.26, 3.594, 6.001], [5.319, 1.043, 6.577], [2.717, 3.055, 9.45], [4.947, 8.912, 13.999], [2.975, 1.297, 11.734], [9.29, 6.03, 7.682], [9.034, 8.709, 5.973], [0.013, 8.662, 5.324], [8.076, 6.075, 6.601], [2.578, 8.879, 5.663], [1.52, 6.485, 5.574], [8.101, 0.973, 6.076], [6.4, 9.729, 12.068], [2.873, 5.847, 11.034], [9.098, 7.7, 11.292], [1.956, 5.958, 12.33], [3.565, 8.89, 8.093], [4.25, 2.17, 6.181], [3.836, -0.019, 12.11], [7.286, 9.894, 9.6], [6.848, 4.633, 22.792], [0.153, 1.41, 17.77], [4.135, 4.87, 22.892], [4.463, 8.203, 19.17], [5.359, 4.572, 17.415], [2.636, 0.022, 19.52], [5.142, 2.835, 19.345], [4.252, 0.968, 22.932], [8.159, -0.481, 22.934], [0.111, 7.803, 17.513], [7.602, 3.344, 19.7], [9.448, 8.016, 19.146], [7.838, 1.331, 17.837], [6.917, 6.561, 22.106], [1.353, 2.826, 21.323], [5.214, 6.583, 23.325], [10.433, 2.75, 22.912], [8.002, 4.43, 17.396], [2.774, 4.72, 17.404], [1.41, 2.872, 17.621], [8.076, 6.602, 18.584], [7.547, 1.533, 14.578], [8.133, 0.645, 20.639], [2.476, 5.753, 19.83], [9.51, 8.341, 22.727], [2.885, 7.84, 18.004], [4.091, 4.687, 19.094], [2.852, 1.507, 17.158], [9.324, 0.648, 19.026], [7.976, 7.319, 23.499], [8.262, 5.443, 20.961], [9.126, 4.37, 22.486], [5.643, 1.217, 21.499], [4.007, 1.216, 18.816], [2.666, 1.377, 21.85], [4.846, 4.657, 21.077], [0.125, 9.607, 19.591], [2.281, 4.283, 22.329], [2.93, 9.759, 23.091], [8.435, 8.274, 21.017], [6.337, 3.139, 21.344], [7.397, 6.396, 15.502], [3.239, 8.512, 20.817], [2.445, 2.934, 19.448], [10.209, 6.03, 22.972], [4.125, 8.197, 22.562], [6.61, 6.225, 17.248], [6.663, -0.395, 17.336], [4.583, 2.918, 23.406], [5.443, 9.778, 23.052], [7.97, 2.557, 22.39], [8.323, 9.48, 18.324], [0.052, 6.424, 19.719], [9.005, 4.834, 19.167], [6.592, 2.88, 15.601], [9.337, 1.062, 22.269], [1.439, 6.163, 15.849], [0.158, -0.387, 22.879], [5.18, 6.374, 19.105], [6.642, 2.943, 17.683], [6.779, -0.623, 21.426], [1.412, 6.375, 18.053], [1.503, 3.478, 15.619], [2.829, 6.611, 22.788], [1.639, -0.519, 21.358], [5.844, 8.216, 17.373], [1.245, 6.088, 21.58], [5.75, 8.031, 21.159], [0.152, 1.281, 20.706], [10.402, 4.201, 20.825], [0.787, 8.057, 21.695], [5.445, -0.43, 19.29], [6.062, 5.958, 10.735], [8.205, 1.588, 12.592], [9.289, 2.256, 15.024], [9.432, 4.653, 15.402], [0.159, 4.51, 17.938], [1.518, 9.79, 17.476], [7.455, -0.267, 15.498], [5.339, 1.159, 17.215], [3.629, 4.857, 14.813], [7.498, 8.282, 14.067], [4.172, 2.446, 15.093], [0.206, 1.635, 13.295], [1.889, 4.118, 12.729], [9.243, 8.786, 12.416], [3.616, 6.94, 13.686]]}, "run_times": ["melt and quench of 2 cells with the learned potential PET-MAD, 64 runs (159 atoms): 2,457 to 6,247 s each on 4 vCPUs (AMD EPYC, Intel Xeon).", "r²SCAN relaxation, 128 runs (159 atoms): 148 to 805 s each on 16 vCPUs (AMD EPYC, Intel Xeon).", "HSE06 single point, 4 runs (159 atoms): 485 to 818 s each on 16 vCPUs (AMD EPYC, Intel Xeon)."]}